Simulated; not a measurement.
{"formula": "Yb", "space_group": "Fm-3m", "property": "relaxed structure and ground state", "method": {"name": "vdW-DF3-opt2", "program": "VASP 6.6.1", "in_general": "The crystal is relaxed with density functional theory in VASP, a plane-wave PAW code, using vdW-DF3-opt2, a nonlocal van der Waals functional, with spin. DFT starts from a learned potential's guess (PET-MAD or PET-OMat) where that lies near the starting structure, and from the starting structure too where the guess goes far. A few collinear magnetic orders are tried wherever a moment survives, and the relaxation keeps the starting symmetry unless such an order lowers it. All this is at 0 K, for perfectly ordered crystals, without zero-point energy, spin–orbit coupling or a Hubbard U. VASP gives the energies, forces and stresses, and our own optimiser moves the atoms and the cell, with the stress corrected for the finite cutoff."}, "notes": ["Yb's 4f electrons are in the valence. Functionals often place such levels poorly, and we haven't tested vdW-DF3-opt2 on them."], "structure": {"cell": {"a": 5.088}, "sites": [["Yb", "4a", 0, 0, 0]], "relaxed_in": "vdW-DF3-opt2", "starting_structure": "a measured one from the Crystallography Open Database", "before_relaxation": {"space_group": "Fm-3m", "cell": {"a": 5.486}, "sites": [["Yb", "4a", 0, 0, 0]]}}, "values": {"volume_Å3_per_atom": 32.92, "density_g_per_cm3": 8.73, "formation_energy_eV_per_atom": 0.0, "band_gap_eV": 0.0, "magnetic_order": "none"}, "measured": ["Measured at an unlisted temperature: a = 5.486 Å (Spedding et al., Acta Crystallographica, 1956; COD 9010997). The relaxed volume is 20.2% smaller."], "notes_on_the_results": {"notes": ["Relaxed Yb: space group Fm-3m, 1 atom in the primitive cell, 32.92 Å³ per atom, 8.73 g/cm³", "Neighbours: Yb has 12 Yb at 3.60 Å [cuboctahedron].", "Formation energy: 0.000 eV per atom, from fcc Yb (space group Fm-3m).", "Magnetism: no moments. No lower state came from starting with parallel spins.", "Band gap (vdW-DF3-opt2): none, so it is a metal. The density of states at the Fermi level, averaged over about 0.1 eV, is 0.91 per eV per atom."]}, "run_times": {"this_calculation": ["VASP, vdW-DF3-opt2 single point, 3 runs (1 atom, light settings): from 20 s (11×11×11 k-mesh) to 31 s (11×11×11 k-mesh, spin-polarised) on 16 vCPUs, summing to 77 s.", "The learned potential PET-OMat, finite-difference Hessian to precondition DFT's relaxation, 3 runs (1 atom): 4 to 5 s each on 4 vCPUs (AMD EPYC), summing to 14 s.", "VASP, vdW-DF3-opt2 relaxation, 3 runs (1 atom, 6 steps): from 81 s (6×6×6 k-mesh) to 2.5 min (15×15×15 k-mesh) on 16 vCPUs, summing to 6.1 min.", "VASP, vdW-DF3-opt2 single point with band energies (1 atom, 11×11×11 k-mesh, bands at 132 k-points): 27 s on 16 vCPUs (AMD EPYC).", "Together these used 2.1 vCPU-hours."]}}